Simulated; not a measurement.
{"series": "Knocking atoms off bare TiN(100), then modified (N replaced by O: 8 in the cell, or 11.2 per nm²), along the normal", "what_changes": "the kicked atoms", "about": "These values are gathered from the members' own records, and the series may have further members that aren't given here. A pair of members is compared in the methods that have both. The methods disagree on it if two put it in opposite orders, each by more than any stated margin, and it's otherwise too close to tell if one is within that margin. Signs are counted likewise. A percentage is null where the mean size is within the margin. Agreement between methods doesn't show that they're right.", "quantities": [{"quantity": "the least kick that takes it off, in eV", "methods_and_checks": ["Molecular dynamics in r²SCAN in VASP, on few k-points, with each threshold found to within 3%. Where surfaces are compared, each has one site, chosen for its few bonds to the host, and beside a foreign atom if any is. It needn't be the easiest site. A group's atoms all get the same velocity, and the threshold for a recoil of just one of them could be quite different. A sample was searched again in other functionals. Three thresholds in r²SCAN were checked against electron-beam damage. A threshold's largest part is the energy to free an atom, which was checked by 24 elements' cohesive energies, without zero-point or spin–orbit terms. In r²SCAN those are a mean of 0.36 eV (6%) off, and the differences between elements 0.51 eV (25%), of which 94% have the right sign. The three thresholds meet the marks that were set beforehand, and those differences miss theirs, of 20%. Neither check has a surface of this sort, so it's unchecked."], "members": [{"member": "O from atom 58, with 4 bonds to Ti", "note": "Its own record lists doubts.", "r²SCAN": 9.07}, {"member": "Ti from atom 49, with 5 bonds to O", "r²SCAN": 5.8}, {"member": "TiO from atom 47, with 7 bonds to N, O and Ti", "note": "Ti leaves.", "r²SCAN": 7.85}, {"member": "TiO from atom 49, with 7 bonds to O and Ti", "note": "Ti leaves.", "r²SCAN": 7.14}, {"member": "TiO₄ from atom 49, with 16 bonds to O and Ti", "note": "TiO₃ leaves.", "r²SCAN": 31.0}]}, {"quantity": "the frozen removal energy, in eV", "methods_and_checks": ["In VASP, on few k-points. The energy to take the kicked atoms far away with every atom frozen, theirs and the slab's, as single points on the r²SCAN structure. The slab and the free atoms are each neutral, and each the lowest that a few starting spins led to. The other methods start from r²SCAN's electronic states, and only rVV10 has long-range dispersion. Nothing relaxes, so it's more than a desorption energy. It can't be measured."], "members": [{"member": "O from atom 58, with 4 bonds to Ti", "note": "Its own record lists doubts.", "r²SCAN": 8.81, "r²SCAN+rVV10": 8.86, "PBEsol": 9.35, "RPBE": 8.3}, {"member": "Ti from atom 49, with 5 bonds to O", "r²SCAN": 6.02, "r²SCAN+rVV10": 6.34, "PBEsol": 7.37, "RPBE": 5.48}, {"member": "TiO from atom 47, with 7 bonds to N, O and Ti", "r²SCAN": 9.69, "r²SCAN+rVV10": 10.08, "PBEsol": 10.68, "RPBE": 8.4}, {"member": "TiO from atom 49, with 7 bonds to O and Ti", "r²SCAN": 8.93, "r²SCAN+rVV10": 9.32, "PBEsol": 9.87, "RPBE": 7.62}, {"member": "TiO₄ from atom 49, with 16 bonds to O and Ti", "r²SCAN": 26.4, "r²SCAN+rVV10": 27.06, "PBEsol": 27.28, "RPBE": 23.21}], "agreement": {"margin": 0.1, "all methods": {"on_each_member's_sign": {"agree": 5, "disagree": 0}, "on_each_pair's_order": {"agree": 8, "disagree": 1, "too_close_to_tell": 1}}, "r²SCAN+rVV10 against r²SCAN": {"on_each_member's_sign": {"agree": 5, "disagree": 0}, "on_each_pair's_order": {"agree": 10, "disagree": 0}, "mean_difference": 0.362, "mean_absolute_difference_as_percent_of_the_mean_size": 3.0, "mean_absolute_difference_in_changes_between_members_as_percent_of_their_mean_size": 3.1}, "PBEsol against r²SCAN": {"on_each_member's_sign": {"agree": 5, "disagree": 0}, "on_each_pair's_order": {"agree": 10, "disagree": 0}, "mean_difference": 0.94, "mean_absolute_difference_as_percent_of_the_mean_size": 7.9, "mean_absolute_difference_in_changes_between_members_as_percent_of_their_mean_size": 4.2}, "RPBE against r²SCAN": {"on_each_member's_sign": {"agree": 5, "disagree": 0}, "on_each_pair's_order": {"agree": 8, "disagree": 1, "too_close_to_tell": 1}, "mean_difference": -1.37, "mean_absolute_difference_as_percent_of_the_mean_size": 11.4, "mean_absolute_difference_in_changes_between_members_as_percent_of_their_mean_size": 14.7}}}]}